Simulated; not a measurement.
{"formula": "Sb2Te3", "space_group": "R-3m", "property": "a calculation that gave no result", "of": "the electronic and static permittivities, Born charges and optical vibrations at Γ", "method": {"name": "the dielectric response, starting from the crystal as relaxed in HSE06+D3", "program": "our DFT code", "in_general": "Perturbation theory gives the electronic permittivity and Born charges, without dispersion corrections. Where it can't take the ground state's functional, the crystal is relaxed in another. Harmonic vibrations give the ions' part. Against measurements, r²SCAN's electronic permittivity was typically 5% off (HSE06's 2%), at worst 31% high or 66% low, and the top frequency 3%. Across 120 crystals, r²SCAN's static permittivity was typically 4% off below 20, and 21% above. Our DFT code gives the electrons' response and force constants. A repeat uses VASP. Our own scripts take slopes where VASP gives only forces or Berry phases, impose symmetry and sum rules, find the modes, and apply Gonze and Lee's formulas."}, "notes": ["Its times may leave out other runs that it had begun."], "structure": {"cell": {"a": 4.202, "c": 29.849}, "sites": [["Sb", "6c", 0, 0, 0.3985], ["Te", "3a", 0, 0, 0], ["Te", "6c", 0, 0, 0.2116]], "relaxed_in": "HSE06+D3", "starting_structure": "a measured one from the Crystallography Open Database"}, "notes_on_the_results": {"notes": ["It was stopped before it finished."]}, "run_times": {"this_calculation": ["Our DFT code, HSE06+D3 DFPT Γ-point phonons with their ground state (5 atoms, 121 k-points): 32 min on 16 vCPUs (Intel Xeon).", "Our DFT code, HSE06 single point (5 atoms, 50 k-points): 62 s on 16 vCPUs (Intel Xeon).", "Our DFT code, HSE06 DFPT permittivity and Born charges with their ground state (5 atoms, 50 k-points): 11 min on 16 vCPUs (Intel Xeon).", "Our DFT code, HSE06 DFPT permittivity and Born charges with their ground state, unfinished (5 atoms, 256 k-points): 5.0 h on 16 vCPUs (AMD EPYC).", "Together these used 92 vCPU-hours."]}}